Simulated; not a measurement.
{"material": "amorphous B₀.₇La₀.₃O₁.₅ on monolayer WSe₂", "family": "amorphous insulators on monolayer channels", "design": {"channel": "WSe2", "host": "B", "guest": "La", "share": 0.3, "nitrogen": 0}, "what": "one cell of amorphous B₀.₇La₀.₃O₁.₅", "formula": "La14B32O69", "method": "Quenched from the melt with the learned potential PET-MAD, which also gave the vibrations, and relaxed with its cell in r²SCAN (our DFT code). The gap with vibrations is from one snapshot, so its difference from the gap at rest is noisy. A gap is at Γ. It passes over one filled level for every 20 anions, and up to as many empty ones that are spread over fewer than ten atoms. The optical permittivity is from r²SCAN in VASP.", "check_against_measurements": {"summary": "This method failed its check, against 20 barriers for holes by photoemission on MoS₂ and WS₂ of one or more layers. A change of insulator was 1.31 eV off (root mean square), where 0.5 was allowed and predicting no change gives 1.28. The values were 1.0 eV off, and the worst, one each of TiO₂ and ZnO, 2.5 eV. Three changes of channel on silica were 0.95 eV off, against 0.57. Six conduction edges by internal photoemission were from 0.4 eV too low to 1.4 eV too high. These figures are from before hydrogen was tethered to the anions in the melt. The channel's gap, which the barrier for electrons subtracts, is unchecked, as are the density, the permittivity and the bonds.", "properties": {}}, "caveats": ["By our own rule, a cell is partly crystallised if its cations' strongest Bragg peak is over half a perfect crystal's. Glassy ones have 0.15 to 0.4 of it, and some lie between.", "The hybrid's gaps of these glasses can miss those of real films by about 2 eV either way. Silica's is 9.9 eV against a measured 8.9 (Afanas'ev and Stesmans, 2000)."], "quench_ps": 14.4, "partly_crystallised": false, "density_g_cm3": 3.681, "optical_permittivity_zz": 2.879, "gap_ev": {"r2scan": 4.852, "hse06": 6.1, "dielectric_dependent_pbe0": 7.765, "dielectric_dependent_pbe0_with_vibrations": 7.537}, "cations": {"B": {"anions_around": 3.094, "median_bond_angstrom": 1.387}, "La": {"anions_around": 8.071, "median_bond_angstrom": 2.559}}, "largest_force_left_ev_angstrom": 0.069, "structure_from_learned_potential": {"lattice_angstrom": [[11.59, 0.0, 0.0], [0.0, 11.59, 0.0], [0.0, 0.0, 11.59]], "sites_fractional": [["O", 0.4372, 0.289, 0.7274], ["B", 0.8223, 0.767, 0.6032], ["O", 0.5535, 0.7605, 0.5426], ["O", 0.7227, 0.9829, 0.281], ["B", 0.0607, 0.3391, 0.8796], ["O", 0.9654, 0.2883, 0.937], ["La", 0.2344, 0.6759, 0.2001], ["La", 0.8197, 0.6402, 0.1739], ["B", 0.4411, 0.8845, 0.1867], ["O", 0.9999, 0.0339, 0.4775], ["O", 0.5792, 0.1463, 0.4558], ["B", 0.6934, 0.0816, 0.2115], ["O", 0.3422, 0.6819, 0.4144], ["La", 0.3935, 0.8888, 0.445], ["O", 0.0306, 0.7145, 0.1503], ["La", 0.671, 0.5047, 0.9342], ["B", 0.9991, 0.7483, 0.044], ["B", 0.5102, 0.0724, 0.0824], ["O", 0.4822, 0.1614, 0.017], ["La", 0.2183, 0.0233, 0.1768], ["O", 0.5292, 0.9095, 0.2816], ["O", 0.3877, 0.5233, 0.2456], ["O", 0.4802, 0.7862, 0.1192], ["O", 0.9495, 0.5829, 0.7917], ["O", 0.7971, 0.3538, 0.8338], ["La", 0.1063, 0.31, 0.1423], ["O", 0.1832, 0.9501, 0.3974], ["O", 0.8524, 0.5885, 0.9779], ["B", 0.2684, 0.776, 0.9297], ["O", 0.2182, 0.2006, 0.2947], ["O", 0.6752, 0.5096, 0.5376], ["B", 0.024, 0.2405, 0.6908], ["O", 0.5289, 0.4412, 0.1029], ["O", 0.332, 0.6741, 0.9003], ["O", 0.251, 0.6945, 0.5973], ["O", 0.143, 0.663, 0.4169], ["O", 0.8235, 0.9547, 0.8936], ["B", 0.8582, 0.2688, 0.8815], ["La", 0.168, 0.02, 0.8642], ["O", 0.4859, 0.3112, 0.5283], ["O", 0.7943, 0.6517, 0.6009], ["B", 0.4123, 0.4673, 0.1338], ["B", 0.2949, 0.4278, 0.2571], ["O", 0.0516, 0.1369, 0.733], ["B", 0.4106, 0.1686, 0.7385], ["B", 0.9304, 0.448, 0.3594], ["La", 0.8969, 0.451, 0.6595], ["O", 0.5057, 0.8833, 0.7567], ["O", 0.2413, 0.8076, 0.0367], ["O", 0.9819, 0.556, 0.3542], ["O", 0.7254, 0.4598, 0.1399], ["B", 0.6429, 0.9003, 0.2521], ["O", 0.2198, 0.1679, 0.0399], ["O", 0.0316, 0.6963, 0.9419], ["B", 0.0925, 0.9919, 0.4395], ["B", 0.4824, 0.2084, 0.4689], ["O", 0.5913, 0.9571, 0.5188], ["O", 0.7298, 0.6048, 0.36], ["O", 0.6753, 0.8045, 0.1896], ["O", 0.7603, 0.0812, 0.523], ["B", 0.4477, 0.3622, 0.6332], ["B", 0.0509, 0.5924, 0.4478], ["O", 0.4683, 0.5293, 0.8804], ["B", 0.839, 0.0617, 0.9445], ["B", 0.6204, 0.4337, 0.1877], ["O", 0.1499, 0.3757, 0.9405], ["O", 0.334, 0.8621, 0.2456], ["O", 0.4283, 0.4752, 0.629], ["O", 0.0371, 0.9152, 0.7645], ["La", 0.4415, 0.6965, 0.7185], ["O", 0.8344, 0.4379, 0.4354], ["La", 0.4844, 0.511, 0.4265], ["O", 0.6364, 0.6683, 0.0504], ["B", 0.9172, 0.6463, 0.8915], ["B", 0.4462, 0.9648, 0.6995], ["O", 0.3823, 0.1728, 0.4146], ["La", 0.0804, 0.7305, 0.722], ["O", 0.7337, 0.8481, 0.612], ["O", 0.7354, 0.1831, 0.2411], ["O", 0.0534, 0.3416, 0.7578], ["B", 0.6902, 0.5954, 0.6245], ["O", 0.854, 0.7574, 0.8501], ["B", 0.3037, 0.2461, 0.3573], ["B", 0.7467, 0.5227, 0.4353], ["O", 0.0581, 0.9972, 0.0457], ["B", 0.246, 0.6763, 0.4831], ["O", 0.3379, 0.3633, 0.1521], ["B", 0.6255, 0.8498, 0.5624], ["O", 0.9292, 0.8059, 0.5941], ["O", 0.4265, 0.9914, 0.1175], ["O", 0.184, 0.4705, 0.2414], ["O", 0.0051, 0.1141, 0.2063], ["B", 0.9784, 0.0603, 0.1035], ["O", 0.5955, 0.4137, 0.2988], ["O", 0.9618, 0.3563, 0.2991], ["B", 0.3891, 0.5802, 0.9468], ["O", 0.3556, 0.9376, 0.6289], ["O", 0.2427, 0.8316, 0.8299], ["O", 0.8702, 0.0805, 0.055], ["O", 0.0333, 0.5591, 0.5561], ["La", 0.8741, 0.1817, 0.373], ["O", 0.4813, 0.085, 0.6983], ["O", 0.3166, 0.149, 0.8037], ["B", 0.8585, 0.8437, 0.9273], ["O", 0.6225, 0.0523, 0.1204], ["O", 0.3227, 0.3644, 0.3634], ["B", 0.5912, 0.7512, 0.1149], ["O", 0.6349, 0.598, 0.7235], ["O", 0.901, 0.8231, 0.0376], ["O", 0.8229, 0.1529, 0.8694], ["La", 0.3543, 0.2901, 0.9527], ["O", 0.3523, 0.5431, 0.0516], ["La", 0.8966, 0.0061, 0.6726], ["B", 0.6489, 0.0628, 0.5032], ["O", 0.9565, 0.2599, 0.597]]}, "structure_after_r2scan": {"lattice_angstrom": [[11.806, -0.078, -0.015], [-0.078, 11.214, -0.08], [-0.015, -0.08, 11.568]], "sites_fractional": [["O", 0.423, 0.2925, 0.7208], ["B", 0.825, 0.7544, 0.6047], ["O", 0.5626, 0.7408, 0.5418], ["O", 0.729, 0.0084, 0.2744], ["B", 0.0613, 0.3375, 0.8711], ["O", 0.9703, 0.2796, 0.9281], ["La", 0.2289, 0.6857, 0.2147], ["La", 0.819, 0.6421, 0.1811], ["B", 0.4545, 0.9019, 0.1785], ["O", 0.9935, 0.0123, 0.4608], ["O", 0.5667, 0.1327, 0.4488], ["B", 0.699, 0.1083, 0.202], ["O", 0.3333, 0.7038, 0.4307], ["La", 0.3987, 0.9149, 0.4349], ["O", 0.0335, 0.7204, 0.159], ["La", 0.6678, 0.5015, 0.94], ["B", 0.9996, 0.7442, 0.0509], ["B", 0.5157, 0.0964, 0.0772], ["O", 0.4904, 0.1867, 0.0095], ["La", 0.2208, 0.0215, 0.1652], ["O", 0.5398, 0.9288, 0.2757], ["O", 0.3831, 0.5358, 0.2543], ["O", 0.4989, 0.8096, 0.103], ["O", 0.9567, 0.5568, 0.8052], ["O", 0.7972, 0.3415, 0.8356], ["La", 0.1046, 0.3151, 0.1402], ["O", 0.1797, 0.9405, 0.3825], ["O", 0.8596, 0.5646, 0.9923], ["B", 0.2673, 0.7844, 0.9343], ["O", 0.2186, 0.1994, 0.2906], ["O", 0.675, 0.4977, 0.5408], ["B", 0.0312, 0.2323, 0.675], ["O", 0.5224, 0.4584, 0.1095], ["O", 0.3391, 0.6879, 0.903], ["O", 0.2429, 0.6794, 0.6145], ["O", 0.1386, 0.6688, 0.4316], ["O", 0.8106, 0.9334, 0.8968], ["B", 0.8625, 0.2571, 0.8783], ["La", 0.1572, 0.0272, 0.862], ["O", 0.4893, 0.3105, 0.5272], ["O", 0.7946, 0.6375, 0.6172], ["B", 0.4078, 0.4814, 0.1399], ["B", 0.2944, 0.4336, 0.2622], ["O", 0.0688, 0.1251, 0.7032], ["B", 0.4047, 0.1675, 0.7341], ["B", 0.9293, 0.4494, 0.3631], ["La", 0.8899, 0.4381, 0.6621], ["O", 0.5155, 0.8865, 0.7599], ["O", 0.2407, 0.8155, 0.0425], ["O", 0.9783, 0.5625, 0.3624], ["O", 0.7147, 0.4654, 0.1468], ["B", 0.6514, 0.9195, 0.2481], ["O", 0.2181, 0.1721, 0.0352], ["O", 0.0322, 0.6844, 0.9522], ["B", 0.0869, 0.9757, 0.4233], ["B", 0.4786, 0.2058, 0.4667], ["O", 0.5957, 0.946, 0.5169], ["O", 0.7278, 0.6051, 0.3687], ["O", 0.6846, 0.8184, 0.1894], ["O", 0.7523, 0.0901, 0.5226], ["B", 0.4445, 0.3652, 0.6271], ["B", 0.0471, 0.5947, 0.4586], ["O", 0.4578, 0.5241, 0.889], ["B", 0.837, 0.0438, 0.9429], ["B", 0.6107, 0.4407, 0.1933], ["O", 0.1476, 0.3806, 0.933], ["O", 0.3517, 0.869, 0.2381], ["O", 0.4271, 0.4822, 0.6222], ["O", 0.0195, 0.9109, 0.7774], ["La", 0.4342, 0.6998, 0.7148], ["O", 0.8326, 0.4325, 0.4341], ["La", 0.4898, 0.5302, 0.4292], ["O", 0.6513, 0.6828, 0.041], ["B", 0.9214, 0.623, 0.9039], ["B", 0.4518, 0.9582, 0.6966], ["O", 0.3759, 0.1698, 0.4162], ["La", 0.0733, 0.7196, 0.7335], ["O", 0.7405, 0.8399, 0.6011], ["O", 0.7442, 0.2123, 0.2307], ["O", 0.0558, 0.333, 0.7489], ["B", 0.6884, 0.5812, 0.6338], ["O", 0.854, 0.7307, 0.8576], ["B", 0.3012, 0.2466, 0.3566], ["B", 0.7448, 0.517, 0.4397], ["O", 0.0555, 0.9937, 0.0421], ["B", 0.2399, 0.6825, 0.4989], ["O", 0.3353, 0.3723, 0.153], ["B", 0.6318, 0.8358, 0.5568], ["O", 0.9309, 0.7937, 0.5968], ["O", 0.433, 0.0149, 0.1166], ["O", 0.1844, 0.4758, 0.2479], ["O", 0.0035, 0.1159, 0.2018], ["B", 0.9761, 0.0562, 0.1006], ["O", 0.5848, 0.4159, 0.3029], ["O", 0.9655, 0.3576, 0.3008], ["B", 0.3874, 0.5899, 0.9533], ["O", 0.3677, 0.9094, 0.627], ["O", 0.232, 0.8364, 0.8353], ["O", 0.868, 0.0684, 0.0537], ["O", 0.0275, 0.5535, 0.564], ["La", 0.8739, 0.1775, 0.3686], ["O", 0.4719, 0.0847, 0.6837], ["O", 0.3208, 0.1418, 0.808], ["B", 0.8529, 0.824, 0.9313], ["O", 0.6264, 0.0749, 0.1139], ["O", 0.3225, 0.3675, 0.3658], ["B", 0.6057, 0.7687, 0.1054], ["O", 0.6345, 0.5791, 0.7327], ["O", 0.8984, 0.8121, 0.0421], ["O", 0.833, 0.1348, 0.8629], ["La", 0.3505, 0.3038, 0.947], ["O", 0.3502, 0.5624, 0.0609], ["La", 0.8974, 0.0004, 0.6653], ["B", 0.6454, 0.0597, 0.5008], ["O", 0.9561, 0.25, 0.5872]]}, "run_times": ["r²SCAN and HSE06 on the channel in our DFT code, 2 runs (3 to 12 atoms): 24 to 45 s each on 16 vCPUs (AMD EPYC, Intel Xeon).", "melt, quench and vibrations of the glass with PET-MAD, 6 runs (115 atoms): 2,564 to 2,788 s each on 4 vCPUs (AMD EPYC).", "r²SCAN relaxation of the glass in our DFT code, 6 runs (115 atoms): 233 to 749 s each on 16 vCPUs (AMD EPYC).", "levels of the glass in our DFT code, once with HSE06 and twice with dielectric-dependent PBE0, 6 runs (115 atoms): 263 to 948 s each on 16 vCPUs (AMD EPYC, Intel Xeon).", "melt and quench of the film with PET-MAD, 16 runs (147 atoms): 2,411 to 3,089 s each on 4 vCPUs (AMD EPYC).", "relaxation of the sheet on the film with PET-MAD and D3, 16 runs (183 atoms): 415 to 739 s each on 4 vCPUs (AMD EPYC).", "r²SCAN+rVV10 relaxation of the stack in our DFT code, 16 runs (183 atoms): 76 to 324 s each on 16 vCPUs (AMD EPYC, Intel Xeon)."]}